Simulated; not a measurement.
{"formula": "Ba6PdSe5", "space_group": "C2/m", "property": "electronic permittivity and Born charges", "method": {"name": "HSE06 perturbation theory, with the ions held, on the structure from r²SCAN+rVV10", "program": "dft", "known_error": "In our tests of HSE06 on 19 crystals without moments, the electronic permittivity was typically 2% from the measured one, and at worst 35% too low."}, "notes": ["The indices and the reflectance, at normal incidence, hold well below the gap and above the vibrations, and the polarisability is by Clausius and Mossotti's relation. A single permittivity is a mean over directions, and the single index and the reflectance follow from the mean electronic permittivity. The principal indices are listed lowest first, and the birefringence is their spread.", "Tensors have x along a and y in the plane of a and b, and a Born tensor is that of the atom at its site's listed position, with a row for each direction of the field. An element's sites are numbered in the structure's order.", "The structure's stability wasn't tested in HSE06.", "The remaining notes are on the crystal's structure and ground state.", "The gap in r²SCAN+rVV10 is typically 20 to 30% too narrow, by our tests."], "caution": "Some of these results are doubtful; see the notes after them.", "structure": {"cell": {"a": 8.066, "b": 13.97, "c": 8.066, "beta": 109.47}, "sites": [["Ba", "4i", 0.2478, 0, 0.7514], ["Ba", "8j", 0.2482, 0.1654, 0.2485], ["Pd", "2a", 0, 0, 0], ["Se", "2d", 0, 0.5, 0.5], ["Se", "4g", 0, 0.3335, 0], ["Se", "4h", 0, 0.1678, 0.5]], "relaxed_in": "r²SCAN+rVV10", "starting_structure": "a calculated one from the Alexandria database"}, "values": {"electronic_permittivity": 5.39, "refractive_index": 2.32, "principal_refractive_indices": [2.319, 2.321, 2.323], "birefringence": 0.003, "reflectance_below_the_gap": 0.158, "electronic_polarisability_Å3_per_formula_unit": 60.7, "electronic_permittivity_tensor": [[5.39, 0, 0], [0, 5.38, 0], [0, 0, 5.4]], "born_charges_e": [{"site": "Ba1", "mean": 2.46, "tensor": [[2.52, 0, -0.07], [0, 2.41, 0], [-0.07, 0, 2.47]]}, {"site": "Ba2", "mean": 2.46, "tensor": [[2.44, 0.04, 0.03], [0.05, 2.49, 0.06], [0.03, 0.06, 2.46]]}, {"site": "Pd", "mean": -1.44, "tensor": [[-1.44, 0, 0], [0, -1.43, 0], [0.01, 0, -1.46]]}, {"site": "Se1", "mean": -2.69, "tensor": [[-2.83, 0, -0.04], [0, -2.41, 0], [-0.04, 0, -2.83]]}, {"site": "Se2", "mean": -2.63, "tensor": [[-2.74, 0, 0], [0, -2.74, 0], [0, 0, -2.41]]}, {"site": "Se3", "mean": -2.69, "tensor": [[-2.51, 0, 0.02], [0, -2.73, 0], [0.02, 0, -2.83]]}]}, "ground_state": {"method": "r²SCAN+rVV10", "program": "dft", "energy_above_hull_meV_per_atom": 41, "magnetic_order": "none"}, "notes_on_the_results": {"notes": ["Those differ slightly, which adds to the error of any difference between the runs, and can by itself fail a check.", "The field's k-mesh was a little too coarse. So HSE06's response is corrected by two thirds of the change that r²SCAN shows from that mesh to a converged one, since HSE06's electronic permittivity changed by about that share in our tests. Uncorrected, the mean electronic permittivity is 5.31."]}, "run_times": {"this_property": ["HSE06 single point (12 atoms, 16 k-points): 31 s on 16 vCPUs (Intel Xeon).", "HSE06 DFPT permittivity and Born charges with their ground state (12 atoms, 16 k-points): 14 min on 32 vCPUs (Intel Xeon).", "r²SCAN DFPT permittivity and Born charges with their ground state (12 atoms, 16 k-points): 2.5 min on 16 vCPUs (Intel Xeon).", "r²SCAN DFPT permittivity and Born charges with their ground state (12 atoms, 32 k-points, further k-points of its own for the field's response): 56 s on 16 vCPUs (AMD EPYC).", "Together these used 8.6 vCPU-hours."]}}